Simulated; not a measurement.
{"formula": "La5MgAg4", "space_group": "P4/mmm", "property": "magnetic moments under pressure", "method": {"name": "r²SCAN, from cells of slightly less and more volume with the shape and atoms relaxed, at 0 K", "program": "dft", "known_error": "In our tests of r²SCAN on three strongly magnetic metals, the net moment's fall with pressure was within 12% of the measured one in two of them, but three times too small in YFe₂, and in 29 crystals whose d ln m/d ln V was 1 or more, another meta-GGA found no magnetic order in half, and typically differed by a factor of two in the rest."}, "caution": "The crystal's structure or ground state is in some doubt; see the notes after the results.", "values": {"log_moment_slope_with_log_volume": null, "hydrostatic_bulk_modulus_GPa": 48.1}, "structure": {"cell": {"a": 3.856, "c": 19.162}, "sites": [["La", "1a", 0, 0, 0], ["La", "2g", 0, 0, 0.1963], ["La", "2g", 0, 0, 0.391], ["Mg", "1d", 0.5, 0.5, 0.5], ["Ag", "2h", 0.5, 0.5, 0.0974], ["Ag", "2h", 0.5, 0.5, 0.2963]], "relaxed_in": "r²SCAN", "starting_structure": "a calculated one from the Alexandria database"}, "ground_state": {"method": "r²SCAN", "program": "dft", "energy_above_hull_meV_per_atom": 15, "magnetic_order": "ferromagnetic", "kind_of_order_is_decided_in_this_method": false}, "notes_on_the_results": {"notes": ["With 2% less and more volume (steps of 0.02 in ln V), and the shape and atoms relaxed, in the same magnetic order, the pressure changes by +0.99 and −0.94 GPa, which is a bulk modulus of 48.1 GPa. Each 1% of volume changes a by 0.25% and c by 0.50%.", "The moments are too weak for a slope, at 0.046 μB per atom. From the squeezed cell to the stretched one, the integral of the spin density's size is 0.045, 0.046 and 0.043 μB per atom.", "The remaining notes are on the crystal's structure and ground state.", "The magnetic order is undecided, since the lowest states are too close to rank with confidence. DFT often gives a metal weak moments that the real one lacks, so this one's may not be real."]}, "run_times": {"this_property": ["r²SCAN relaxation in a fixed cell, 7 runs (10 atoms, 324 k-points, spin-polarised): from 31 s (1 step) to 52 s (3 steps) on 16 vCPUs (AMD EPYC), summing to 4.9 min."]}}